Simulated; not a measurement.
{"formula": "Na2Sr6Rh", "space_group": "Fm-3m", "property": "Bader charges", "method": {"name": "r²SCAN, with Bader's analysis of the density", "program": "our DFT code", "known_error": "In our tests on over 100 crystals, our DFT code's and VASP's mean charges of an element differed by 0.01 e in the median, and by about 0.3 e at most, in perchlorates, where our DFT code's match a calculation with all the electrons."}, "notes": ["A Bader charge is not an oxidation state: in a salt it's usually smaller, and in an alloy it also counts how the atoms share the space.", "Our own script averages the atoms' charges, and gives any maximum of the density on a bond between two like atoms of a non-metal or metalloid to those atoms.", "The remaining notes are on the crystal's structure and ground state.", "r²SCAN can give a metal moments that are too large, or that the real one lacks, and can choose the wrong order."], "caution": "Some of these results are doubtful; see the notes after them.", "values": {"mean_charges_e": null}, "structure": {"cell": {"a": 11.943}, "sites": [["Na", "8c", 0.25, 0.25, 0.25], ["Sr", "24e", 0.2434, 0, 0], ["Rh", "4a", 0, 0, 0]], "relaxed_in": "r²SCAN", "starting_structure": "a calculated one from the Alexandria database"}, "ground_state": {"method": "r²SCAN", "program": "our DFT code", "energy_above_hull_meV_per_atom": 10, "magnetic_order": "ferromagnetic", "kind_of_order_is_decided_in_this_method": false}, "notes_on_the_results": {"notes": ["A run for this analysis departs from the ground state's: a moment differs by 0.38 μB. So one of the two isn't converged, or they are in different states. For that reason its figures, which follow, don't count as the crystal's values.", "Bader charges, in e, as each element's mean: Na +0.45, Sr +0.40 and Rh −3.33.", "The atoms' regions have mean volumes, in Å³, of: Na 21.6, Sr 51.5 and Rh 73.8.", "The remaining notes are on the crystal's structure and ground state.", "The magnetic order is undecided, since no order with opposed spins was tried."]}, "run_times": {"this_property": ["Our DFT code, r²SCAN single point with Bader charges (9 atoms, 6×6×6 k-mesh, spin-polarised): 83 s on 4 vCPUs (Intel Xeon)."]}}